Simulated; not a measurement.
{"formula": "ScNbCoRu", "space_group": "P4mm", "property": "relaxed structure and formation energy", "method": {"name": "r²SCAN", "program": "dft", "known_error": "On magnetic metals in our tests, it missed measured formation enthalpies by 0.08 eV per atom and volumes by 2% on average. Its competing phases and elements may have used any of our builds. Put on one zero, their energies agreed within 0.13 meV per atom in nine of ten, but about one magnetic run in fifty ended in another state."}, "notes": ["A learned potential took the relaxation's first steps, and DFT finished it. No distortion of lower symmetry was looked for, except any that an order of spins or orbitals brings, so the crystal may be unstable against one.", "The hull is built from a list of measured and predicted phases of these elements, in the same method. Most of those were relaxed by a learned potential and then loosely by DFT, which in a few left the potential's cell as it was.", "In our tests the cohesive energies of 22 transition metals missed by 0.4 eV per atom on average, and a compound carries its elements' errors in proportion.", "The states at the Fermi level are averaged over about 0.1 eV.", "Our list of phases has no other structure of this formula, so none was compared.", "r²SCAN puts the magnetic metals Cr, Fe and Co too low in energy beside many of their compounds, so one that has been made can seem unstable, most of all where that element is among its competing phases. In our tests, the formation energies of CoSb, Co₂P, Zr₂Co, HfCo₂, FeGe, FeSi and Cr₃Si lay about 0.1 to 0.2 eV per atom above measured ones, but those of Pt's alloys with Cr or Fe (CrPt₃, FePt, FePt₃ and Fe₃Pt) lay about as far below.", "r²SCAN can give a metal moments that are too large, or that the real one lacks, and can choose the wrong order."], "structure": {"cell": {"a": 3.138, "c": 6.367}, "sites": [["Sc", "1a", 0, 0, 0], ["Nb", "1a", 0, 0, 0.4918], ["Co", "1b", 0.5, 0.5, 0.2608], ["Ru", "1b", 0.5, 0.5, 0.729]], "relaxed_in": "r²SCAN", "before_relaxation": {"source": "a calculated one from the Alexandria database", "space_group": "P4mm", "cell": {"a": 3.145, "c": 6.367}, "sites": [["Sc", "1a", 0, 0, 0], ["Nb", "1a", 0, 0, 0.489], ["Co", "1b", 0.5, 0.5, 0.2584], ["Ru", "1b", 0.5, 0.5, 0.7324]]}}, "values": {"formation_energy_eV_per_atom": -0.39, "energy_above_hull_meV_per_atom": 22, "cohesive_energy_eV_per_atom": 5.76, "band_gap_eV": 0.0, "states_at_fermi_level_per_eV_per_atom": 0.66, "unenhanced_sommerfeld_coefficient_mJ_per_K2_per_mol_of_atoms": 1.56, "density_g_per_cm3": 7.89, "volume_Å3_per_atom": 15.68, "magnetic_order": "ferromagnetic", "kind_of_order_is_decided_in_this_method": true, "net_moment_μB_per_formula_unit": 1.19, "dimensions_of_bonding": 3, "is_polar": true, "nearest_neighbours_Å": {"Nb–Co": 2.66, "Nb–Ru": 2.68, "Sc–Co": 2.77}, "neighbours": {"Sc": "4 Co at 2.77 Å, 4 Ru at 2.81 Å, 2 Nb at 3.13 and 3.24 Å and 4 Sc at 3.14 Å", "Nb": "4 Co at 2.66 Å, 4 Ru at 2.68 Å, 2 Sc at 3.13 and 3.24 Å and 4 Nb at 3.14 Å", "Co": "4 Nb at 2.66 Å, 4 Sc at 2.77 Å, 1 Ru at 2.98 Å and 4 Co at 3.14 Å", "Ru": "4 Nb at 2.68 Å, 4 Sc at 2.81 Å, 1 Co at 2.98 Å and 4 Ru at 3.14 Å"}, "lowest_mixture_of_other_formulas": [{"formula": "Sc2NbRu3", "space_group": "Cmmm", "share_of_atoms": 0.5, "formation_energy_eV_per_atom": -0.63, "structure_is_by_analogy": true}, {"formula": "NbCo", "space_group": "Pm-3m", "share_of_atoms": 0.3, "formation_energy_eV_per_atom": -0.127, "structure_is_from": "the Materials Project"}, {"formula": "Sc5NbCo6", "space_group": "Immm", "share_of_atoms": 0.2, "formation_energy_eV_per_atom": -0.292, "structure_is_from": "Alexandria"}], "energy_above_that_mixture_meV_per_atom": 22}, "notes_on_the_results": {"notes": ["The formation energy is relative to hcp Sc (ferromagnetic in r²SCAN, unlike the real metal; the moments lower that metal by about 40 meV per Sc atom), bcc Nb, ferromagnetic fcc Co (lower in r²SCAN than its usual form) and hcp Ru."]}, "run_times": {"relaxation_and_ground_state": ["The learned potential PET-OMat, first guess at the structure, which DFT may not use (4 atoms): 14 s on 4 vCPUs (AMD EPYC).", "r²SCAN single point, 10 runs: from 6 s (4 atoms, 150 k-points, spin-polarised) to 30 s (8 atoms, 400 k-points, spin-polarised, light settings) on 4 vCPUs (AMD EPYC), summing to 2.8 min.", "r²SCAN single point, 4 runs (spin-polarised): from 17 s (16 atoms, 192 k-points, light settings) to 1.9 min (16 atoms, 864 k-points) on 16 vCPUs (AMD EPYC), summing to 3.1 min.", "r²SCAN relaxation (4 atoms, 576 k-points, spin-polarised, 6 steps): 18 s on 4 vCPUs (AMD EPYC).", "r²SCAN relaxation, 5 runs (spin-polarised): from 20 s (8 atoms, 300 k-points, 5 steps) to 54 s (16 atoms, 144 k-points, 6 steps) on 16 vCPUs (AMD EPYC), summing to 2.6 min.", "r²SCAN single point with band energies (4 atoms, 3,456 k-points, bands at 306 k-points, spin-polarised): 20 s on 16 vCPUs (AMD EPYC).", "Together these used 1.8 vCPU-hours."]}}